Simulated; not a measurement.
{"material": "amorphous SiO₂/largely crystalline HfO₂ with an oxide layer of 50% Hg and 50% Mo", "family": "dipole layers between amorphous silica and largely crystalline hafnia", "design": {"dopant": "Mo", "codopant": "Hg", "share": 50}, "added_cations_1e14_per_cm2": {"Hg": 3.63, "Mo": 3.63}, "method": "Learned potentials made this structure. NEP89 quenched the two films, and PET-MAD relaxed them, and then, with every mass set to 25 u, melted the middle of the stack at 5000 K, held it at 3200 K for 4.5 ps, cooled it to 1400 K in 9 ps and then to 100 K, and relaxed it. r²SCAN at 500 eV (PAW, Γ point, dipole correction) then relaxed it for up to 12 steps, towards 0.12 eV/Å. Atoms tagged 0 stayed where the potentials put them, and those tagged 2 moved as one body. The undoped stacks' and crystalline oxides' values were calculated beforehand in the DFT code, with the same PAW files. A threshold shift is the vacuum step of a blank, which is the same stack with a layer of HfO₂, less this stack's.", "check_against_measurements": "This method missed its check: for six elements, differences between mean shifts were 0.32 V off, where 0.25 was allowed and predicting no change gives 0.44. That supports a large change's direction, and not its size. The other quantities are unchecked. No measured shift was compared for Hg. No measured shift was compared for Mo.", "limits": "There is no silicon channel, gate metal or fixed charge, and the layer was put at the interface by hand. The potentials have no explicit long-range electrostatics. PET-MAD's energies favour large dipoles more than r²SCAN's do, so it probably exaggerates differences between layers. The slab's free faces can set its gap. The melt's height is fixed by an assumed volume for each oxide, which the added thickness mostly repeats.", "note": "This is one small glass. Its step scatters from glass to glass by 0.6 to 1.2 V, depending on the layer, so only the mean of many is a prediction. A state's shares are as the DFT code divides it among the atoms, and another division would give other shares.", "zero_of_the_shifts": "The blank only adds HfO₂ to HfO₂, which should shift nothing, yet its vacuum step lies 0.26 ± 0.05 V from that of the stack with no layer, for an unknown cause. So the zero of these shifts is unsure by about that much, and those from the blank were mostly more negative than the measured ones.", "threshold_shift_of_all_cells_V": {"mean": -0.669, "standard_error": 0.073, "cells": 98, "mean_from_the_stack_with_no_layer": -0.416}, "r2SCAN": {"vacuum_step_hafnia_less_silica_eV": 0.02, "slab_gap_eV": 1.865, "highest_filled_state_shares": {"O": 0.95, "Si": 0.0, "Hf": 0.05, "Hg": 0.0, "Mo": 0.0}, "lowest_empty_state_shares": {"O": 0.42, "Si": 0.0, "Hf": 0.01, "Hg": 0.21, "Mo": 0.35}, "threshold_shift_V": -0.754, "largest_force_left_eV_per_angstrom": 1.184, "dopants": {"Hg": {"effective_coordination_number": 2.3, "oxygen_bond_angstrom": 2.049, "share_of_its_oxygens_on_Si": 0.11, "share_of_its_oxygens_on_Hf": 0.33}, "Mo": {"effective_coordination_number": 3.95, "oxygen_bond_angstrom": 1.782, "share_of_its_oxygens_on_Si": 0.18, "share_of_its_oxygens_on_Hf": 0.35}}, "Si_O_Si_bridges": 46, "oxygens_on_one_Si": 4, "O_O_bonds": 0}, "structure_from_the_learned_potentials": {"cell_angstrom": [10.5, 10.5, 30.0], "elements": "O O Si O O O O O O O Si O O O Si Si O O Si Si O O Si Si O O Si O Si Si O Si Si Si Si Si O Si Si O Si O Si O O O O O Si O O O O O O Si O O O O O O O Si O O Si O O O O O O Hf Hf Hf O O O Hf O O O O O Hf O O O Hf Hf Hf O O O Hf O O O O O Hf O O O O O O O Hf O O O O Hf O Hf O O Hf Hf O O O Hf O O O O O Hf O Hf Hf Hf Hf O Hf O O O Hf O Hf O O O Hg O O Hg O Hg O O O O Mo Mo O O Mo Hg O O Mo O O", "tags": "101000101101001011110110100000111000111111111010111100001000001000010111221122212111221111121222212112122121221211111212211122222221111211122221111111111111111111111111", "positions_angstrom": [[8.494, 8.51, 10.071], [10.096, 2.97, 6.105], [0.971, 9.84, 11.27], [10.276, 7.886, 8.228], [8.275, 9.634, 7.585], [0.673, 5.413, 7.347], [8.011, 4.397, 10.546], [6.567, 9.819, 5.44], [1.062, 6.244, 9.818], [0.725, 0.821, 11.885], [7.968, 6.648, 6.454], [5.259, 4.36, 10.783], [10.433, 0.871, 7.65], [6.603, 4.826, 8.446], [6.23, 7.278, 12.044], [10.237, 1.318, 6.095], [4.667, 3.873, 13.311], [8.682, 1.928, 12.504], [7.681, 1.337, 11.376], [2.384, 5.54, 10.446], [8.426, 7.992, 5.598], [3.491, 2.508, 11.178], [5.083, 5.171, 14.211], [3.906, 7.888, 8.004], [3.406, 6.772, 10.648], [9.047, 0.356, 5.47], [1.273, 0.52, 8.481], [5.052, 3.951, 6.624], [8.095, 9.594, 5.972], [8.754, 8.41, 8.537], [8.338, 1.874, 9.98], [3.704, 8.33, 10.886], [3.083, 2.762, 9.604], [2.573, 0.771, 5.941], [4.541, 2.48, 7.075], [5.128, 10.182, 6.105], [2.456, 9.174, 11.558], [10.292, 2.082, 12.363], [8.62, 8.899, 11.609], [5.722, 6.293, 13.228], [6.578, 5.013, 10.072], [5.05, 8.423, 11.829], [4.083, 3.9, 11.807], [2.727, 4.34, 9.393], [2.704, 4.814, 11.881], [2.347, 10.496, 7.376], [4.652, 2.444, 15.667], [4.578, 6.407, 7.855], [9.121, 3.322, 10.014], [10.354, 3.206, 11.142], [6.478, 6.537, 10.629], [6.139, 1.742, 11.522], [7.896, 7.128, 8.023], [5.435, 1.147, 6.787], [3.135, 2.264, 6.279], [9.962, 4.317, 7.067], [7.691, 7.883, 12.489], [4.354, 2.448, 8.682], [2.32, 7.533, 7.765], [6.473, 6.124, 6.097], [8.878, 5.3, 6.344], [1.109, 0.936, 5.26], [4.05, 8.784, 9.375], [0.96, 6.769, 8.241], [9.624, 3.639, 8.514], [4.681, 8.892, 6.99], [5.628, 5.337, 7.248], [1.832, 1.844, 9.216], [3.78, 10.468, 5.181], [7.796, 10.264, 11.643], [0.139, 2.134, 13.984], [0.897, 9.962, 9.649], [5.808, 5.776, 22.808], [7.063, 2.274, 24.39], [8.632, 4.023, 19.449], [6.075, 2.28, 20.675], [8.531, 5.778, 22.995], [5.809, 2.274, 22.808], [5.771, 0.525, 24.764], [3.475, 7.498, 19.472], [5.769, 7.531, 24.764], [1.942, 0.47, 20.877], [9.957, 9.357, 19.198], [9.125, 4.817, 14.633], [0.516, 4.026, 24.756], [9.647, 7.526, 23.283], [7.479, 5.806, 19.125], [3.836, 5.743, 15.055], [4.672, 0.548, 21.14], [3.442, 0.584, 19.471], [8.67, 0.586, 19.547], [7.065, 9.273, 24.39], [9.913, 4.062, 21.109], [3.283, 2.277, 23.004], [5.811, 9.271, 22.806], [9.645, 4.026, 23.282], [0.517, 0.526, 24.757], [7.204, 7.564, 20.885], [8.533, 9.275, 22.996], [4.674, 3.996, 21.134], [3.319, 4.217, 17.304], [4.395, 7.529, 23.294], [7.213, 0.519, 20.973], [8.212, 7.524, 24.813], [2.957, 4.026, 24.816], [1.216, 5.926, 16.189], [5.769, 4.028, 24.765], [1.944, 4.083, 20.872], [8.21, 4.026, 24.808], [1.808, 9.275, 24.389], [7.202, 4.031, 20.907], [0.515, 7.526, 24.757], [2.13, 9.233, 18.996], [2.234, 2.272, 19.171], [6.092, 5.787, 20.675], [4.641, 9.274, 19.248], [0.833, 2.295, 20.665], [0.559, 5.77, 22.8], [4.686, 5.779, 19.25], [1.809, 5.774, 24.388], [7.064, 5.776, 24.389], [9.912, 7.527, 21.102], [7.476, 2.246, 19.148], [9.941, 5.793, 19.131], [9.646, 0.527, 23.284], [3.281, 9.279, 23.004], [2.956, 0.527, 24.819], [3.281, 5.778, 23.002], [0.556, 2.274, 22.802], [8.212, 0.525, 24.811], [4.397, 0.527, 23.295], [9.915, 0.531, 21.165], [8.666, 7.513, 19.437], [0.788, 9.268, 20.695], [6.066, 9.289, 20.68], [4.397, 4.028, 23.292], [1.956, 7.527, 20.854], [3.422, 3.986, 19.454], [4.686, 7.525, 21.158], [0.558, 9.271, 22.802], [8.529, 2.275, 22.996], [1.81, 2.276, 24.388], [2.955, 7.526, 24.817], [0.805, 5.784, 20.604], [6.197, 0.217, 16.295], [9.944, 2.284, 19.237], [8.383, 3.959, 17.208], [9.286, 6.444, 15.9], [0.859, 10.075, 15.271], [7.468, 9.345, 19.091], [5.069, 0.757, 12.868], [2.198, 5.801, 18.95], [1.324, 9.445, 17.154], [3.433, 7.396, 17.282], [4.71, 2.262, 19.185], [3.99, 10.483, 14.38], [6.265, 4.719, 15.251], [2.856, 5.805, 16.688], [4.541, 0.78, 15.939], [3.423, 0.453, 17.276], [7.935, 2.254, 15.019], [9.941, 0.694, 15.098], [7.498, 9.238, 16.673], [10.232, 8.954, 11.893], [8.784, 10.168, 14.366], [7.888, 3.867, 15.545], [8.941, 7.892, 17.217], [9.47, 0.903, 16.754]]}, "structure_after_r2SCAN": {"cell_angstrom": [10.5, 10.5, 30.0], "elements": "O O Si O O O O O O O Si O O O Si Si O O Si Si O O Si Si O O Si O Si Si O Si Si Si Si Si O Si Si O Si O Si O O O O O Si O O O O O O Si O O O O O O O Si O O Si O O O O O O Hf Hf Hf O O O Hf O O O O O Hf O O O Hf Hf Hf O O O Hf O O O O O Hf O O O O O O O Hf O O O O Hf O Hf O O Hf Hf O O O Hf O O O O O Hf O Hf Hf Hf Hf O Hf O O O Hf O Hf O O O Hg O O Hg O Hg O O O O Mo Mo O O Mo Hg O O Mo O O", "tags": "101000101101001011110110100000111000111111111010111100001000001000010111221122212111221111121222212112122121221211111212211122222221111211122221111111111111111111111111", "positions_angstrom": [[8.49, 8.672, 10.05], [10.096, 2.97, 6.105], [1.029, 9.837, 11.259], [10.276, 7.886, 8.228], [8.275, 9.634, 7.585], [0.673, 5.413, 7.347], [8.031, 4.338, 10.538], [6.567, 9.819, 5.44], [1.084, 6.249, 9.818], [0.693, 0.804, 11.853], [7.968, 6.648, 6.454], [5.298, 4.396, 10.811], [10.433, 0.871, 7.65], [6.603, 4.826, 8.446], [6.331, 7.301, 11.949], [10.237, 1.318, 6.095], [4.741, 3.919, 13.35], [8.746, 2.073, 12.556], [7.84, 1.332, 11.428], [2.411, 5.561, 10.458], [8.426, 7.992, 5.598], [3.542, 2.557, 11.201], [5.354, 5.209, 14.177], [3.906, 7.888, 8.004], [3.425, 6.802, 10.65], [9.047, 0.356, 5.47], [1.273, 0.52, 8.481], [5.052, 3.951, 6.624], [8.095, 9.594, 5.972], [8.754, 8.41, 8.537], [8.537, 1.803, 10.028], [3.761, 8.355, 10.882], [3.1, 2.77, 9.627], [2.573, 0.771, 5.941], [4.541, 2.48, 7.075], [5.128, 10.182, 6.105], [2.538, 9.229, 11.553], [10.377, 2.13, 12.394], [8.734, 8.903, 11.611], [5.823, 6.276, 13.064], [6.62, 5.004, 10.068], [5.146, 8.446, 11.76], [4.124, 3.958, 11.853], [2.749, 4.35, 9.415], [2.735, 4.852, 11.9], [2.347, 10.496, 7.376], [5.886, 2.288, 15.632], [4.578, 6.407, 7.855], [9.2, 3.305, 10.036], [10.447, 3.249, 11.147], [6.571, 6.558, 10.533], [6.277, 1.667, 11.36], [7.896, 7.128, 8.023], [5.435, 1.147, 6.787], [3.135, 2.264, 6.279], [9.962, 4.317, 7.067], [7.794, 7.86, 12.425], [4.354, 2.448, 8.682], [2.32, 7.533, 7.765], [6.473, 6.124, 6.097], [8.878, 5.3, 6.344], [1.109, 0.936, 5.26], [4.067, 8.792, 9.359], [0.96, 6.769, 8.241], [9.624, 3.639, 8.514], [4.681, 8.892, 6.99], [5.628, 5.337, 7.248], [1.853, 1.84, 9.227], [3.78, 10.468, 5.181], [8.042, 10.307, 11.864], [0.372, 2.225, 13.946], [0.945, 9.943, 9.636], [6.616, 6.087, 22.781], [7.871, 2.585, 24.362], [9.384, 4.33, 19.449], [6.878, 2.574, 20.659], [9.339, 6.09, 22.968], [6.616, 2.586, 22.78], [6.579, 0.837, 24.737], [4.264, 7.824, 19.416], [6.577, 7.842, 24.737], [2.744, 0.763, 20.885], [10.76, 9.641, 19.151], [9.61, 4.943, 14.725], [1.324, 4.338, 24.729], [10.455, 7.838, 23.255], [8.244, 6.128, 19.123], [4.289, 5.893, 15.134], [5.482, 0.838, 21.116], [4.219, 0.886, 19.479], [9.454, 0.887, 19.42], [7.873, 9.584, 24.362], [10.702, 4.362, 21.081], [4.091, 2.588, 22.976], [6.619, 9.583, 22.779], [10.453, 4.338, 23.254], [1.325, 0.837, 24.73], [8.0, 7.883, 20.886], [9.341, 9.587, 22.968], [5.48, 4.314, 21.103], [4.091, 4.428, 17.318], [5.203, 7.84, 23.267], [8.018, 0.806, 20.885], [9.02, 7.836, 24.785], [3.765, 4.338, 24.789], [1.778, 6.022, 16.292], [6.577, 4.34, 24.737], [2.729, 4.396, 20.833], [9.018, 4.338, 24.781], [2.616, 9.587, 24.362], [7.994, 4.344, 20.9], [1.323, 7.838, 24.73], [2.912, 9.565, 18.975], [3.004, 2.554, 19.166], [6.856, 6.103, 20.654], [5.427, 9.576, 19.193], [1.596, 2.593, 20.633], [1.367, 6.082, 22.773], [5.437, 6.092, 19.218], [2.617, 6.086, 24.361], [7.872, 6.088, 24.362], [10.715, 7.83, 21.074], [8.254, 2.567, 19.127], [10.716, 6.076, 19.098], [10.454, 0.839, 23.256], [4.088, 9.59, 22.976], [3.764, 0.838, 24.792], [4.089, 6.089, 22.975], [1.364, 2.586, 22.774], [9.02, 0.836, 24.784], [5.205, 0.839, 23.268], [10.708, 0.844, 21.085], [9.44, 7.816, 19.436], [1.577, 9.578, 20.678], [6.859, 9.597, 20.647], [5.205, 4.34, 23.265], [2.748, 7.814, 20.783], [4.223, 4.252, 19.438], [5.476, 7.843, 21.11], [1.366, 9.583, 22.774], [9.337, 2.587, 22.968], [2.618, 2.587, 24.361], [3.763, 7.838, 24.79], [1.575, 6.075, 20.589], [6.324, -0.528, 15.853], [10.73, 2.618, 19.164], [8.69, 4.306, 17.217], [9.99, 6.566, 16.012], [1.264, 10.465, 15.424], [8.236, 9.613, 19.018], [5.122, 0.922, 12.778], [2.942, 6.07, 18.873], [1.958, 9.802, 17.207], [4.06, 7.66, 17.235], [5.491, 2.555, 19.188], [4.0, 10.93, 14.362], [6.709, 4.786, 14.978], [3.414, 6.016, 16.856], [5.088, 0.774, 15.821], [4.125, 0.809, 17.289], [8.565, 2.382, 15.219], [10.225, 0.896, 15.285], [7.924, 9.113, 16.703], [10.349, 8.853, 11.843], [9.21, 10.256, 14.544], [8.311, 4.045, 15.56], [9.661, 8.129, 17.223], [9.784, 0.941, 16.992]]}, "run_times": ["melt and quench of 2 cells with the learned potential PET-MAD, 64 runs (168 atoms): 3,523 to 6,731 s each on 4 vCPUs (AMD EPYC, Intel Xeon).", "r²SCAN relaxation, 121 runs (168 atoms): 166 to 1,417 s each on 16 vCPUs (AMD EPYC, Intel Xeon).", "HSE06 single point, 3 runs (168 atoms): 482 to 1,076 s each on 16 vCPUs (AMD EPYC, Intel Xeon)."]}